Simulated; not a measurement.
{"formula": "ZnFeSnO4", "space_group": "Imma", "property": "relaxed structure and formation energy", "method": {"name": "r²SCAN", "program": "dft", "known_error": "On oxides and halides in our tests, it missed measured formation enthalpies by 0.07 eV per atom and volumes by 1% on average. Its competing phases and elements may have used any of our builds. Put on one zero, their energies agreed within 0.13 meV per atom in nine of ten, but about one magnetic run in fifty ended in another state."}, "notes": ["A learned potential took the relaxation's first steps, and DFT finished it. No distortion of lower symmetry was looked for, except any that an order of spins or orbitals brings, so the crystal may be unstable against one.", "The values with spin–orbit coupling rest on a further run, with no atom moved and the spins started along c. All the others leave it out.", "The hull is built from a list of measured and predicted phases of these elements, in the same method. Most of those were relaxed by a learned potential and then loosely by DFT, which in a few left the potential's cell as it was.", "In our tests the cohesive energies of 22 transition metals missed by 0.4 eV per atom on average, and a compound carries its elements' errors in proportion.", "A label such as O1 counts that element's sites, in the structure's order.", "Our list of phases has no other structure of this formula, so none was compared.", "Without a U, r²SCAN can turn an insulating oxide or halide with moments into a metal.", "r²SCAN can give a metal moments that are too large, or that the real one lacks, and can choose the wrong order."], "caution": "Some of these results are doubtful; see the notes after them.", "values": {"formation_energy_eV_per_atom": -1.61, "energy_above_hull_meV_per_atom": 71, "cohesive_energy_eV_per_atom": 4.58, "band_gap_eV": 0.0, "states_at_fermi_level_per_eV_per_atom": 0.18, "unenhanced_sommerfeld_coefficient_mJ_per_K2_per_mol_of_atoms": 0.42, "density_g_per_cm3": 6.15, "volume_Å3_per_atom": 11.72, "magnetic_order": "antiferromagnetic", "kind_of_order_is_decided_in_this_method": true, "net_moment_μB_per_formula_unit": 0.0, "formation_energy_with_spin_orbit_eV_per_atom": -1.606, "band_gap_with_spin_orbit_eV": 0.0, "states_at_fermi_level_with_spin_orbit_per_eV_per_atom": 0.18, "dimensions_of_bonding": 3, "is_polar": false, "nearest_neighbours_Å": {"Zn–O": 1.99, "Sn–O": 2.05, "Fe–O": 2.1}, "neighbours": {"Zn": "4 O (2 at 1.99 and 2 at 2.02 Å) [ZnO₄ tetrahedron, angles 103 to 112°]", "Fe": "6 O (4 at 2.10 and 2 at 2.18 Å) [FeO₆ octahedron, angles 84 to 96°]", "Sn": "6 O (2 at 2.05 and 4 at 2.10 Å) [SnO₆ octahedron, angles 83 to 97°]", "O1": "1 Zn at 1.99 Å, 1 Sn at 2.05 Å and 2 Fe at 2.10 Å", "O2": "1 Zn at 2.02 Å, 2 Sn at 2.10 Å and 1 Fe at 2.18 Å"}, "shortest_distances_of_other_pairs_Å": {"Fe–Fe": 2.98, "Fe–Sn": 3.08, "Sn–Sn": 3.14, "Zn–Sn": 3.53, "Zn–Zn": 3.54, "Zn–Fe": 3.6}, "lowest_mixture_of_other_formulas": [{"formula": "SnO2", "space_group": "P4_2/mnm", "share_of_atoms": 0.357, "formation_energy_eV_per_atom": -1.869, "structure_is_from": "the Materials Project"}, {"formula": "Fe3O4", "space_group": "Fd-3m", "share_of_atoms": 0.333, "formation_energy_eV_per_atom": -1.639, "structure_is_from": "the Materials Project"}, {"formula": "ZnO", "space_group": "P6_3mc", "share_of_atoms": 0.286, "formation_energy_eV_per_atom": -1.636, "structure_is_from": "the Materials Project"}, {"formula": "Sn", "share_of_atoms": 0.024}], "energy_above_that_mixture_meV_per_atom": 71}, "structure": {"cell": {"a": 5.952, "b": 6.271, "c": 8.792}, "sites": [["Zn", "4e", 0, 0.25, 0.6409], ["Fe", "4c", 0.25, 0.25, 0.25], ["Sn", "4a", 0, 0, 0], ["O", "8h", 0, 0.0138, 0.2333], ["O", "8i", 0.2349, 0.25, 0.002]], "relaxed_in": "r²SCAN", "before_relaxation": {"source": "a calculated one from the Alexandria database", "space_group": "Imma", "cell": {"a": 6.082, "b": 6.354, "c": 8.888}, "sites": [["Zn", "4e", 0, 0.25, 0.642], ["Fe", "4c", 0.25, 0.25, 0.25], ["Sn", "4a", 0, 0, 0], ["O", "8h", 0, 0.0137, 0.2329], ["O", "8i", 0.2341, 0.25, 0.001]]}}, "notes_on_the_results": {"notes": ["The states at the Fermi level are averaged over about 0.1 eV. Its bands overlap so little that this average may be what gives it most of them, so they and the Sommerfeld coefficient are only rough.", "Through its 4 O, Zn shares corners with 6 Fe and 6 Sn. Through its 6 O, Fe shares edges with 2 Fe and 4 Sn, and corners with 6 Zn. Through its 6 O, Sn shares edges with 4 Fe and 2 Sn, and corners with 6 Zn.", "The formation energy is relative to hcp Zn, ferromagnetic bcc Fe, grey Sn and O₂ molecules.", "It has no gap, as the valence and conduction bands overlap, by at least 0.04 eV.", "With spin–orbit coupling it has no gap, as the valence and conduction bands overlap by at least 0.04 eV. Without it there is none, as they overlap by at least 0.04 eV. The two overlaps come from different k-points, so a change in them needn't all be the coupling's."]}, "run_times": {"relaxation_and_ground_state": ["The learned potential PET-OMat, first guess at the structure, which DFT may not use (14 atoms): 12 s on 4 vCPUs (AMD EPYC).", "r²SCAN single point, 4 runs (14 atoms): from 8 s (5×5×5 k-mesh, light settings) to 26 s (4×4×4 k-mesh, spin-polarised) on 4 vCPUs (Intel Xeon), summing to 61 s.", "r²SCAN single point, 9 runs (spin-polarised): from 5 s (14 atoms, 5×5×5 k-mesh, light settings) to 21 s (28 atoms, 288 k-points) on 16 vCPUs, summing to 2.2 min.", "r²SCAN relaxation, 2 runs (spin-polarised, 5 steps): 22 s (14 atoms, 6×6×6 k-mesh) and 61 s (28 atoms, 288 k-points) on 16 vCPUs (Intel Xeon).", "r²SCAN single point with band energies, 3 runs (28 atoms, 288 k-points, spin-polarised): from 45 s (bands at 7 k-points) to 93 s (bands at 143 k-points) on 16 vCPUs (Intel Xeon), summing to 3.1 min.", "r²SCAN single point with density of states (28 atoms, 64 k-points, 512-point k-mesh for the density of states, spin-polarised): 24 s on 16 vCPUs (AMD EPYC).", "r²SCAN+SOC single point with density of states (28 atoms, 64 k-points, 512-point k-mesh for the density of states): 3.1 min on 16 vCPUs (Intel Xeon).", "r²SCAN+SOC single point with band energies (28 atoms, 64 k-points, bands at 13 k-points): 67 s on 16 vCPUs (Intel Xeon).", "Together these used 3.1 vCPU-hours."]}}